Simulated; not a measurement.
{"fragment": "Ir(EtCp)(cod)", "formula": "IrC15H21", "covered_by": "(EtCp)*, 1 in the cell, or 0.6 a nm²", "abbreviations": {"EtCp": "ethylcyclopentadienyl, C7H9", "cod": "1,5-cyclooctadiene, C8H12"}, "face": "Ir(111)", "about": "Part of a network of reactions for the thermal atomic layer deposition of Ir on itself. The slab was cut from the crystal at rev-vdW-DF2's lattice (a = 3.859 Å), and is 11.1 Å thick, with its lowest 67% of atoms held. In rev-vdW-DF2's tests of this slab with Cl, CO and an adatom, a finer k-mesh than the energies' moved an energy of adsorption by up to 0.02 eV (1.0%), a wider cell (where the site was the same) by 0.05 eV (2.3%), and more held layers by 0.06 eV (2.9%), where the percentages are of those energies' mean size.", "method": "Plane-wave PAW DFT in our DFT code. rev-vdW-DF2 made the structures and vibrations, from starts that learned potentials proposed, and r²SCAN+rVV10, optB88-vdW and RPBE are single points on those structures. optB88-vdW is close kin to rev-vdW-DF2, so their agreement shows little. RPBE has no dispersion, so it binds large fragments too weakly, to the slab and to each other. A star marks what is adsorbed. Energies are electronic, with no zero-point energy unless they say so. PET-MAD ran with D3 dispersion. The slab is Ir150, with its lowest 100 atoms held, in a cell of 1.61 nm² by 35 Å, with a dipole correction. Its k-mesh is 2×2 shifted for structures and 3×3 shifted for energies, which are extrapolated from a Gaussian smearing of 0.2 eV. Each energy had a search for lower electronic states. rev-vdW-DF2's also tested for a magnet, and the other methods have spin only where it found one. In a bond or a structure the slab's atoms are marked (s) and the layer's (l), and z is from the slab's highest atom under the layer alone. Atoms count as bonded within 1.22 times the sum of their covalent radii plus 0.1 Å, and hollows of different stacking aren't told apart. Wavenumbers are with the slab held still, so by the reduced mass the stretch of a bond to one of its atoms is too low, by up to about half where that atom is much the lighter. The layer is held still too, so the stretch of a heavy atom's bond to one of its light atoms can be several times too low. The layer's copies are spectators, and whatever the equation names is added to them. Every structure has that same count, which stay whole on the slab but are arranged anew, and its energy is taken against the layer alone, as its own search arranged it, which needn't be the lowest way. What is added can squeeze the spectators into the rest of a small cell, which can cost more than on a wide face at this coverage. Only a metal atom that is added, bare or in a complex, may bond to spectators, and not if one of its ligands is their like. Any other bond to one counts as another species, and so as another step. Whether such a layer would form, or last at a process's temperature, isn't tested here.", "the_layer_alone_in_rev-vdW-DF2": {"copies_by_their_bonds": {"C to 1 Ir (×5)": 1}}, "known_errors": ["Against 9 binding energies of H, O and small molecules on Ru, Rh and Ir, derived from measurements, the mean absolute error was 0.33 eV (29% of the mean size) in rev-vdW-DF2, 0.49 (43%) in r²SCAN+rVV10, 0.33 (29%) in optB88-vdW and 0.29 (25%) in RPBE. In rev-vdW-DF2, all of them were too strong. RPBE's error is mostly that of NH₃ and two alkanes, which it binds too weakly or not at all. In rev-vdW-DF2, 7 differences between them of over 0.2 eV (0.61 on average) were 25% off, and 100% had the right sign. So rev-vdW-DF2 missed our pass mark (0.2 eV and 25%, with differences under 50% off and 85% right in sign). Trends between faces are barely tested. No measured case had a halogen, a precursor or a large ligand, or was on Mo or a compound.", "In all 26 whole reactions that were checked against tabulated enthalpies (of metal halides, carbonyls and RuO₄), all four methods put the way from the gaseous precursor to the film too far uphill, by a mean 1.6 to 1.9 eV a molecule (47% to 57% of the mean size). Their spread doesn't show this error, and how it's shared among the steps is unknown.", "That check is of clean faces. Among spectators only two values were checked, water's binding among O on Ru and CO's barrier to burning among O on Rh (with 0.44 of a layer, against the measured 0.5), and the mean absolute error was 0.18 eV (20% of the mean size) in rev-vdW-DF2, 0.33 (37%) in r²SCAN+rVV10, 0.18 (21%) in optB88-vdW and 0.27 (30%) in RPBE. These are too few for a pass.", "A lower arrangement may exist. A fragment that is no step's reactant has seldom had such a start.", "Of 161 random states and tops on covered faces, a search twice as long from another seed found one lower by over 0.1 eV for 29 (18%), by 1.12 eV at most, and only a higher one for 25. It found one for 1 of the 2 that had none.", "In 14 random cases with no spin in the narrower cells, VASP's r²SCAN+rVV10 gave the saddles' heights over their two ends within 0.008 eV of this program's on average (1.0% of their mean size), and 0.04 eV at worst."], "search": "The learned potential PET-MAD relaxed 56 starts, and then 32 changes to the lowest. The starts brought the free molecule down onto the layer or into a hole in it, or took its poses from the clean face, so a lower form may lie behind a barrier. Another learned potential relaxed the lowest again. DFT relaxed 5 of the proposed structures.", "reaction": "Ir(EtCp)(cod)(g) → Ir(EtCp)(cod)*", "its_energy_eV": {"covered": {"rev-vdW-DF2": -1.25, "r²SCAN+rVV10": -1.58, "optB88-vdW": -1.49, "RPBE": 0.69, "range": "2.27 eV, 181% of their mean size (0.33 eV without RPBE)", "signs": "differ, but only by RPBE's"}, "clean": {"rev-vdW-DF2": -1.34, "r²SCAN+rVV10": -1.66, "optB88-vdW": -1.46, "RPBE": 0.24}}, "rise_from_the_clean_face_eV": {"rev-vdW-DF2": 0.09, "r²SCAN+rVV10": 0.08, "optB88-vdW": -0.03, "RPBE": 0.45, "range": "0.48 eV, 295% of their mean size (0.12 eV without RPBE)", "signs": "too near zero to tell"}, "in_rev-vdW-DF2": {"bonded": "no bond to the slab", "bonded_on_the_clean_face": "C to 1 Ir", "bonds_to_the_slab_Å": "none, and the nearest contact is 2.23 Å", "own_bonds_Å": {"C2–C6": 1.52, "Ir1–C9": 2.3, "C6–C9": 1.5, "Ir1–C10": 2.22, "C9–C10": 1.45, "Ir1–C12": 2.25, "C10–C12": 1.44, "Ir1–C14": 2.25, "C12–C14": 1.43, "Ir1–C16": 2.29, "C9–C16": 1.42, "C14–C16": 1.44, "Ir1–C18": 2.11, "Ir1–C20": 2.11, "C18–C20": 1.44, "C20–C22": 1.51, "C22–C25": 1.54, "Ir1–C28": 2.14, "C25–C28": 1.53, "Ir1–C30": 2.12, "C28–C30": 1.44, "C30–C32": 1.52, "C18–C35": 1.52, "C32–C35": 1.54}, "bader_charge_e": 0.09, "bader_charges_e": {"Ir1": 0.55, "C2": 0.03, "C6": 0.06, "C9": -0.06, "C10": -0.13, "C12": -0.1, "C14": -0.11, "C16": -0.1, "C18": -0.12, "C20": -0.1, "C22": 0.05, "C25": 0.05, "C28": -0.09, "C30": -0.09, "C32": 0.06, "C35": 0.04}, "work_function_eV": {"the_layer_alone": 4.85, "with_it": 4.31}, "wavenumbers_cm-1": "19 27 40 43 57 64 76 85 99 126 153 167 183 221 241 256 270 293 322 323 356 391 411 423 488 504 530 568 580 610 628 687 693 759 765 769 794 807 814 824 826 850 857 866 875 887 894 908 952 973 976 985 990 1000 1027 1041 1046 1052 1055 1068 1114 1138 1157 1180 1181 1204 1211 1212 1238 1259 1275 1286 1294 1303 1309 1334 1338 1347 1356 1371 1378 1379 1405 1416 1420 1428 1431 1441 1455 1462 2587 2759 2767 2865 2879 2891 2910 2924 2937 2945 2955 2958 2980 2989 2995 2996 3018 3063 3128 3140 3148", "to_the_nearest_spectators_Å": ["H21–H(l) 2.38"], "structure_Å": "Ir1 0.00 0.00 4.43; C2 -2.94 2.46 3.67; H3 -3.40 2.62 4.66; H4 -1.89 2.79 3.72; H5 -3.46 3.09 2.94; C6 -3.02 1.00 3.24; H7 -2.64 0.91 2.20; H8 -4.08 0.68 3.16; C9 -2.28 0.03 4.09; C10 -1.68 -1.21 3.63; H11 -1.74 -1.57 2.61; C12 -1.13 -1.91 4.77; H13 -0.68 -2.90 4.77; C14 -1.31 -1.07 5.91; H15 -0.99 -1.29 6.92; C16 -2.02 0.11 5.49; H17 -2.30 0.94 6.14; C18 0.87 1.06 2.82; H19 0.09 1.19 2.02; C20 1.46 -0.25 2.92; H21 1.12 -0.99 2.16; C22 2.86 -0.51 3.44; H23 3.62 -0.21 2.69; H24 2.98 -1.60 3.57; C25 3.09 0.19 4.79; H26 3.55 1.17 4.65; H27 3.80 -0.40 5.39; C28 1.78 0.34 5.56; H29 1.74 -0.21 6.51; C30 0.99 1.55 5.50; H31 0.43 1.81 6.41; C32 1.33 2.74 4.63; H33 0.47 3.43 4.65; H34 2.18 3.31 5.06; C35 1.62 2.34 3.18; H36 1.30 3.15 2.49; H37 2.70 2.21 2.99; H(l) 0.18 -3.15 2.53"}, "notes": ["Ir(EtCp)(cod)* is bound differently on the clean face (C to 1 Ir), so the two faces' values are of unlike states."], "run_times": ["a search for a fragment's layers with the learned potential PET-MAD (262 atoms): 4,219 s on 16 vCPUs (AMD EPYC).", "anneals by molecular dynamics, and relaxations with a learned potential, and not DFT (166 atoms): 133 s on one shared H100.", "relaxations with a learned potential, and not DFT, 2 runs (166 to 203 atoms): 2 to 4 s each on one shared H100.", "rev-vdW-DF2 relaxation of a slab in our DFT code, 11 runs (166 to 203 atoms): 136 to 10,186 s each on 16 vCPUs (AMD EPYC, Intel Xeon).", "a run of our DFT code that needed more memory, 2 runs (166 atoms): 237 to 354 s each on 16 vCPUs (AMD EPYC).", "rev-vdW-DF2 single point on a slab in our DFT code, with a search for lower electronic states, 2 runs (166 to 203 atoms): 784 to 1,273 s each on 32 vCPUs (AMD EPYC).", "a search for a fragment's poses with the learned potential PET-MAD (187 atoms): 888 s on 16 vCPUs (AMD EPYC).", "a search for a fragment's poses among spectators with the learned potential PET-MAD (203 atoms): 950 s on 16 vCPUs (AMD EPYC).", "a run of our DFT code that needed more memory (166 atoms): 1,314 s on 32 vCPUs (AMD EPYC).", "rev-vdW-DF2 single point on a slab in our DFT code, with a search for lower electronic states (166 atoms): 3,177 s on 60 vCPUs (Intel Xeon).", "r²SCAN+rVV10 single point on a slab in our DFT code, with a search for lower electronic states (166 atoms): 1,612 s on 16 vCPUs (AMD EPYC).", "optB88-vdW single point on a slab in our DFT code, with a search for lower electronic states (166 atoms): 567 s on 16 vCPUs (Intel Xeon).", "RPBE single point on a slab in our DFT code, with a search for lower electronic states (166 atoms): 252 s on 16 vCPUs (AMD EPYC).", "rev-vdW-DF2 single point on a slab in our DFT code, with a search for lower electronic states (166 atoms): 127 s on 16 vCPUs (AMD EPYC).", "rev-vdW-DF2 force constants of an adsorbate by finite differences in our DFT code, 7 runs (203 atoms): 2,251 to 3,609 s each on 16 vCPUs (AMD EPYC, Intel Xeon).", "r²SCAN+rVV10 single point on a slab in our DFT code, with a search for lower electronic states (203 atoms): 1,275 s on 32 vCPUs (Intel Xeon).", "optB88-vdW single point on a slab in our DFT code, with a search for lower electronic states (203 atoms): 729 s on 32 vCPUs (Intel Xeon).", "RPBE single point on a slab in our DFT code, with a search for lower electronic states (203 atoms): 187 s on 32 vCPUs (AMD EPYC)."]}